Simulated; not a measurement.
{"formula": "Li2CuFeO4", "space_group": "P2/m", "property": "relaxed structure and formation energy", "method": {"name": "r²SCAN+U (U = 3 eV on Cu and 2.5 eV on Fe)", "program": "dft", "known_error": "On oxides, oxysalts and halides of mono- and divalent Cu in our tests, each left out of the fit of its elements' energies, it missed measured formation enthalpies by 0.02 eV per atom on average. Its competing phases and elements may have used any of our builds. Put on one zero, their energies agreed within 0.13 meV per atom in nine of ten, but about one magnetic run in fifty ended in another state."}, "notes": ["A learned potential took the relaxation's first steps, and DFT finished it. No distortion of lower symmetry was looked for, except any that an order of spins or orbitals brings, so the crystal may be unstable against one.", "The hull is built from a list of measured and predicted phases of these elements, in the same method. Most of those were relaxed by a learned potential and then loosely by DFT, which in a few left the potential's cell as it was.", "The energies of the metals with a U, and of O₂, F₂ and Cl₂, each have a shift that is fitted to measured formation enthalpies.", "A label such as Li1 counts that element's sites, in the structure's order.", "The formation energy is relative to bcc Li, Cu's fitted energy, Fe's fitted energy and O₂'s fitted energy.", "The relaxed crystal is itself among the listed phases, one from the Materials Project.", "Its gap is called direct or indirect in the zone of the magnetic cell, which is twice as large as the crystal's primitive cell and folds its bands.", "In our tests on ten oxides and oxychlorides of divalent Cu, the gap in r²SCAN with a U missed measured ones by 0.4 eV on average, and was from 1.0 too narrow to 0.4 too wide.", "r²SCAN+U can choose the wrong magnetic order, or give one to a crystal that really has none.", "Where Cu is beyond divalent, the gap and the moments can be false: r²SCAN with a U gave both to LaCuO₃, whose films are paramagnetic metals (Wang et al., arXiv:2504.07369, 2025)."], "structure": {"cell": {"a": 5.039, "b": 2.925, "c": 5.097, "beta": 109.34}, "sites": [["Li", "1a", 0, 0, 0], ["Li", "1e", 0.5, 0.5, 0], ["Cu", "1f", 0, 0.5, 0.5], ["Fe", "1g", 0.5, 0, 0.5], ["O", "2m", 0.2399, 0, 0.7302], ["O", "2n", 0.2548, 0.5, 0.2672]], "relaxed_in": "r²SCAN+U (U = 3 eV on Cu and 2.5 eV on Fe)", "before_relaxation": {"source": "a calculated one from the Alexandria database", "space_group": "P2/m", "cell": {"a": 5.099, "b": 2.963, "c": 5.169, "beta": 109.37}, "sites": [["Li", "1a", 0, 0, 0], ["Li", "1e", 0.5, 0.5, 0], ["Cu", "1f", 0, 0.5, 0.5], ["Fe", "1g", 0.5, 0, 0.5], ["O", "2m", 0.2416, 0, 0.73], ["O", "2n", 0.2577, 0.5, 0.2676]]}}, "values": {"formation_energy_eV_per_atom": -1.579, "energy_above_hull_meV_per_atom": 25, "band_gap_eV": 0.64, "gap_is_direct": false, "least_direct_gap_eV": 0.8, "density_g_per_cm3": 4.62, "volume_Å3_per_atom": 8.86, "magnetic_order": "antiferromagnetic", "kind_of_order_is_decided_in_this_method": true, "net_moment_μB_per_formula_unit": 0.0, "dimensions_of_bonding": 3, "is_polar": false, "nearest_neighbours_Å": {"Cu–O": 2.01, "Fe–O": 2.03, "Li–O": 2.11}, "neighbours": {"Li1": "6 O (2 at 2.11 and 4 at 2.12 Å) [LiO₆ octahedron, angles 86 to 94°]", "Li2": "6 O (2 at 2.12 and 4 at 2.13 Å) [LiO₆ octahedron, angles 87 to 93°]", "Cu": "6 O (4 at 2.01 and 2 at 2.02 Å) [CuO₆ octahedron, angles 87 to 93°]", "Fe": "6 O at 2.03 Å [FeO₆ octahedron]", "O1": "2 Cu at 2.01 Å, 1 Fe at 2.03 Å and 3 Li (1 at 2.11 and 2 at 2.13 Å)", "O2": "1 Cu at 2.02 Å, 2 Fe at 2.03 Å and 3 Li at 2.12 Å"}, "shortest_distances_of_other_pairs_Å": {"Li–Li": 2.91, "Cu–Fe": 2.91, "Cu–Cu": 2.93, "Fe–Fe": 2.93, "Li–Cu": 2.93, "Li–Fe": 2.93}, "lowest_mixture_of_other_formulas": [{"formula": "LiCuO2", "space_group": "P2_1/c", "share_of_atoms": 0.5, "formation_energy_eV_per_atom": -1.26, "structure_is_from": "OQMD"}, {"formula": "LiFeO2", "space_group": "I4_1/amd", "share_of_atoms": 0.5, "formation_energy_eV_per_atom": -1.949, "structure_is_from": "the Materials Project"}], "energy_above_that_mixture_meV_per_atom": 25}, "notes_on_the_results": {"notes": ["Through its 6 O, Li1 shares edges with 6 Li, 4 Cu and 2 Fe, and corners with 6 Fe. Through its 6 O, Li2 shares edges with 6 Li, 2 Cu and 4 Fe, and corners with 6 Cu. Through its 6 O, Cu shares edges with 6 Li, 2 Cu and 4 Fe, and corners with 6 Li. Through its 6 O, Fe shares edges with 6 Li, 4 Cu and 2 Fe, and corners with 6 Li.", "Another structure of this formula, one from the Materials Project in space group I-4m2, lies 6 meV per atom below the crystal. That structure has a formation energy of −1.585 eV per atom and 8.6 Å³ per atom, and is listed with 8 atoms in its primitive cell. On its own mesh of k-points, that structure's gap is 0.7 eV in r²SCAN+U (a full calculation may find another magnetic order, and a gap that differs by about 1 eV).", "Occupations of the d shells' natural orbitals, out of 1 for each spin, with U = 3 eV on Cu and 2.5 eV on Fe: Cu, majority 1.00 × 3, 0.99 × 2 and minority 1.00 × 2, 0.99, 0.58, 0.55; Fe, majority 1.00 × 3, 0.99 × 2 and minority 0.29, 0.28, 0.09, 0.08 × 2."]}, "run_times": {"relaxation_and_ground_state": ["The learned potential PET-OMat, first guess at the structure, which DFT may not use (8 atoms): 8 s on 4 vCPUs (AMD EPYC).", "r²SCAN+U single point, 24 runs: from 6 s (8 atoms, 150 k-points, light settings) to 24 s (8 atoms, 540 k-points, spin-polarised) on 4 vCPUs (Intel Xeon), summing to 5.2 min.", "r²SCAN+U single point, 6 runs (spin-polarised): from 5 s (16 atoms, 75 k-points, light settings) to 18 s (32 atoms, 45 k-points, light settings) on 16 vCPUs, summing to 75 s.", "r²SCAN+U search for the lowest filling of the orbitals, 2 runs (8 atoms, 45 k-points, spin-polarised, light settings): 36 s to 2.1 min each on 4 vCPUs (Intel Xeon).", "r²SCAN+U relaxation, 2 runs (8 atoms, 250 k-points, spin-polarised): 12 s (7 steps) and 15 s (6 steps) on 16 vCPUs (Intel Xeon).", "r²SCAN+U single point with band energies, 3 runs (16 atoms, 280 k-points, spin-polarised): from 17 s (bands at 26 k-points) to 24 s (bands at 259 k-points) on 16 vCPUs (Intel Xeon), summing to 63 s.", "Together these used 76 vCPU-minutes."]}}